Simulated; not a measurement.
{"formula": "AsPS3", "space_group": "Ima2", "property": "relaxed structure and formation energy", "method": {"name": "r²SCAN+rVV10", "program": "dft", "known_error": "On crystals of molecules or chains in our tests, it missed measured formation enthalpies by 0.07 eV per atom and volumes by 3% on average. Its competing phases and elements may have used any of our builds. Put on one zero, their energies agreed within 0.13 meV per atom in nine of ten, but about one magnetic run in fifty ended in another state."}, "notes": ["A learned potential took the relaxation's first steps, and DFT finished it. No distortion of lower symmetry was looked for, except any that an order of spins or orbitals brings, so the crystal may be unstable against one.", "The hull is built from a list of measured and predicted phases of these elements, in the same method. Most of those were relaxed by a learned potential and then loosely by DFT, which in a few left the potential's cell as it was.", "A label such as S1 counts that element's sites, in the structure's order.", "Our list of phases has no other structure of this formula, so none was compared.", "The gap in r²SCAN+rVV10 is typically 20 to 30% too narrow, by our tests."], "caution": "Some of these results are doubtful; see the notes after them.", "values": {"formation_energy_eV_per_atom": -0.118, "energy_above_hull_meV_per_atom": 103, "cohesive_energy_eV_per_atom": 3.29, "band_gap_eV": 1.85, "gap_is_direct": false, "least_direct_gap_eV": 2.03, "density_g_per_cm3": 2.47, "volume_Å3_per_atom": 27.17, "magnetic_order": "none", "dimensions_of_bonding": 1, "is_polar": true, "nearest_neighbours_Å": {"P–S": 1.94, "As–S": 2.27}, "neighbours": {"As": "2 S at 2.27 Å and 1 P at 2.46 Å", "P": "3 S (1 at 1.94 and 2 at 2.10 Å) and 1 As at 2.46 Å", "S1": "1 P at 1.94 Å", "S2": "1 P at 2.10 Å and 1 As at 2.27 Å (P–S–As 93°)"}, "lowest_mixture_of_other_formulas": [{"formula": "As2P2S7", "space_group": "P2_1/c", "share_of_atoms": 0.943, "formation_energy_eV_per_atom": -0.235, "structure_is_from": "the Materials Project"}, {"formula": "As", "share_of_atoms": 0.029}, {"formula": "P", "share_of_atoms": 0.029}], "energy_above_that_mixture_meV_per_atom": 103}, "structure": {"cell": {"a": 6.319, "b": 7.033, "c": 12.229}, "sites": [["As", "4b", 0.25, 0.1797, 0], ["P", "4b", 0.25, 0.6672, 0.4755], ["S", "4b", 0.25, 0.7817, 0.6202], ["S", "8c", -0.0005, 0.7413, 0.3709]], "relaxed_in": "r²SCAN+rVV10", "before_relaxation": {"source": "a calculated one from the Alexandria database", "space_group": "Ima2", "cell": {"a": 6.379, "b": 7.759, "c": 13.485}, "sites": [["As", "4b", 0.25, 0.1636, 0], ["P", "4b", 0.25, 0.6525, 0.4799], ["S", "4b", 0.25, 0.7404, 0.6154], ["S", "8c", 0.003, 0.7276, 0.3845]]}}, "notes_on_the_results": {"notes": ["In a separate calculation of its elastic constants at 0 K, a strain lowered the structure's energy, so it came out mechanically unstable. These values are for it undistorted.", "The strongest bonds, judged by their lengths, form chains, and the shortest contact between those is S–S at 3.45 Å.", "The formation energy is relative to grey As, black P (measured enthalpies usually start from red P or else from white P, which lies higher) and orthorhombic S₈.", "No moments survive from a start with parallel spins.", "The band gap is indirect, from the zone-boundary point k = (0, 0, 1) to a point near k = (0.36, 0, 0). The least direct gap lies at a point near k = (0.36, 0.13, 0). Here k is in the reciprocal axes of the conventional cell."]}, "run_times": {"relaxation_and_ground_state": ["The learned potential PET-MAD, first guess at the structure, which DFT may not use (10 atoms): 10 s on 4 vCPUs (AMD EPYC).", "r²SCAN+rVV10 single point (10 atoms, 32 k-points, spin-polarised): 15 s on 4 vCPUs (AMD EPYC).", "r²SCAN+rVV10 relaxation (10 atoms, 32 k-points, 10 steps): 26 s on 4 vCPUs (AMD EPYC).", "r²SCAN+rVV10 relaxation (10 atoms, 147 k-points, 2 steps): 9 s on 16 vCPUs (AMD EPYC).", "r²SCAN+rVV10 single point with band energies (10 atoms, 32 k-points, bands at 67 k-points): 9 s on 16 vCPUs (AMD EPYC).", "r²SCAN+rVV10 single point with band energies (10 atoms, 32 k-points, bands at 25 k-points): 18 s on 4 vCPUs (AMD EPYC).", "Together these used 9.4 vCPU-minutes."]}}